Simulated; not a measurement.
{"formula": "CeN", "space_group": "Fm-3m", "property": "the formation energy and the cohesive energy", "method": {"name": "the RPA on formation and cohesion, starting from the crystal as relaxed in r²SCAN", "program": "VASP 6.6.1", "as_run": ["VASP calculated the energy by the RPA, with exact exchange, on r²SCAN's orbitals, for the structure that r²SCAN relaxed, and moved no atom."], "by_quantity": ["formation energy: RPA"], "in_general": "Exact exchange plus correlation in the random-phase approximation (RPA), on r²SCAN's orbitals, for the relaxed crystal, its elements and most free atoms, without vibrations. It takes metals and magnets. In our tests it missed 41 measured formation enthalpies by 0.05 eV per atom on average, and r²SCAN by 0.07. Twelve light insulators' cohesive energies were 0.1 to 0.4 eV per atom below the measurements in Goldzak et al. (2022). VASP gives the exchange and correlation energies. In a second check, our DFT code repeats them for the crystal and most elements, but no free atom. Our own scripts combine and extrapolate runs with several cutoffs, k-meshes, boxes and frozen cores.", "caveats": ["In our two tests on magnetic alloys the RPA was no surer than r²SCAN: both came within 0.02 eV per atom of CoPt's measured formation enthalpy, and bound FePt about 0.1 too strongly.", "The error is judged from the changes with the k-mesh and from tests against a second program. It leaves out the RPA's own error.", "The RPA's orbitals, r²SCAN's and not PBEsol's, were chosen here partly because they matched measured energies and volumes slightly better, in tests that may have included this crystal."]}, "notes": ["VASP calculated the energy by the RPA, with exact exchange, on r²SCAN's orbitals, for the structure that r²SCAN relaxed, and moved no atom.", "In our two tests on magnetic alloys the RPA was no surer than r²SCAN: both came within 0.02 eV per atom of CoPt's measured formation enthalpy, and bound FePt about 0.1 too strongly.", "The error is judged from the changes with the k-mesh and from tests against a second program. It leaves out the RPA's own error. The calculations went as far as 216 k-points for CeN."], "caution": "Some of these results are doubtful; see the notes after them.", "values": {"formation_energy_by_the_RPA_in_eV_per_atom": -1.58, "cohesive_energy_by_the_RPA_in_eV_per_atom": null}, "structure": {"cell": {"a": 5.08}, "sites": [["Ce", "4a", 0, 0, 0], ["N", "4b", 0.5, 0.5, 0.5]], "relaxed_in": "r²SCAN", "starting_structure": "a measured one from the Crystallography Open Database"}, "notes_on_the_results": {"notes": ["Formation energy by the RPA: −1.58 ± 0.16 eV per atom, from fcc Ce (space group Fm-3m) and N₂ molecules, whose energies were found beforehand. Solid Ce is as r²SCAN+rVV10 relaxed it.", "r²SCAN itself gives a formation energy of −1.700 eV per atom.", "There is no cohesive energy by the RPA, since this set-up has no energy for a free atom of Ce. r²SCAN itself gives a cohesive energy of 6.08 eV per atom.", "CeN was run with spin, in the magnetic order that it was relaxed in, and r²SCAN's orbitals give it up to 0.6 μB on an atom.", "In our test the RPA put metallic Ce with a moment 0.29 eV per atom above the denser form without one, and r²SCAN put it 0.12 above. So where Ce with a moment is set against Ce without, the error allows a guessed 0.3 eV for each such atom."], "on_the_method": {"caveats": ["In our test the RPA put metallic Ce with a moment 0.29 eV per atom above the denser form without one, and r²SCAN put it 0.12 above. So where Ce with a moment is set against Ce without, the error allows a guessed 0.3 eV for each such atom."], "uncertainty_of_the_calculation": {"formation energy": "0.16 eV per atom"}}}, "run_times": {"this_calculation": ["Choice of k-meshes: 1 s on 4 vCPUs (AMD EPYC).", "VASP, r²SCAN ground state, 2 runs (2 atoms, spin-polarised): 31 s (32 k-points) and 2.1 min (18×18×18 k-mesh) on 16 vCPUs (AMD EPYC).", "VASP, RPA@r²SCAN total energy with its ground state (2 atoms, 32 k-points, 540 eV cutoff, all bands, 360 eV response cutoff, spin-polarised): 5.7 min on 16 vCPUs (Intel Xeon).", "VASP, RPA@r²SCAN total energy at reduced cutoffs with its ground state, 3 runs (2 atoms, 400 eV cutoff, bands to 217 eV, 148 eV response cutoff, spin-polarised): from 47 s (32 k-points) to 3.8 min (6×6×6 k-mesh) on 16 vCPUs (AMD EPYC), summing to 6.7 min.", "Together these used 4.0 vCPU-hours."]}}